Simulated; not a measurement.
{"formula": "Ba2AlTe3O12", "space_group": "R-3m", "property": "electric field gradients and quadrupole couplings", "method": {"name": "r²SCAN", "program": "dft", "known_error": "In our tests on 74 crystals, 83 quadrupole couplings of various elements lay typically 10% from the measured ones, and within 25% four times in five, though small ones can be far off."}, "notes": ["The gradients are for atoms at rest. Vzz is the tensor's principal value of largest size. A coupling is the size of eQVzz/h, for the isotope's tabulated quadrupole moment Q (Stone, IAEA, INDC(NDS)-0833, 2021). A site's number counts its element's sites in the structure's order.", "Spin–orbit coupling is left out, which can move the gradients at and beside Te. In our tests it moved some heavy elements' by next to nothing, and Bi's in Bi₂Se₃ by over half."], "caution": "Some of these results are doubtful; see the notes after them.", "structure": {"cell": {"a": 7.29, "c": 16.944}, "sites": [["Ba", "6c", 0, 0, 0.349], ["Al", "3a", 0, 0, 0], ["Te", "9d", 0.5, 0, 0.5], ["O", "18h", 0.1275, 0.8725, 0.9413], ["O", "18h", 0.1297, 0.8703, 0.1996]], "relaxed_in": "r²SCAN", "starting_structure": "a calculated one from the Alexandria database"}, "values": {"sites": {"Ba": {"Vzz_1e21_V_per_m2": -0.6, "asymmetry": 0.0, "isotope": "137Ba", "quadrupole_coupling_size_MHz": 3.4, "highest_NQR_line_MHz": 1.7}, "Al": {"Vzz_1e21_V_per_m2": 0.25, "asymmetry": 0.0, "Vzz_axis": "along c", "isotope": "27Al", "quadrupole_coupling_size_MHz": 0.873, "highest_NQR_line_MHz": 0.262}, "Te": {"Vzz_1e21_V_per_m2": -21.3, "asymmetry": 0.12}, "O1": {"Vzz_1e21_V_per_m2": 12.1, "asymmetry": 0.31, "isotope": "17O", "quadrupole_coupling_size_MHz": 7.5, "highest_NQR_line_MHz": 2.21}, "O2": {"Vzz_1e21_V_per_m2": 12.0, "asymmetry": 0.56, "isotope": "17O", "quadrupole_coupling_size_MHz": 7.44, "highest_NQR_line_MHz": 2.11}}}, "ground_state": {"method": "r²SCAN", "program": "dft", "energy_above_hull_meV_per_atom": 111, "magnetic_order": "none"}, "notes_on_the_results": {"notes": ["By Löwdin's projections, Al's p orbital along the axis of Vzz holds 0.44 electrons, and the two across it 0.45 each on average. These counts move charge from anions to cations, so they compare only between sites with like neighbours, and to about 0.03 electron. In our tests an imbalance of under 0.2 electron followed the gradient poorly.", "At Ba, Te, O1 and O2, a coarser mesh of k-points may change the gradient by up to a quarter, or by 0.04 × 10²¹ V/m² where it is small.", "The remaining notes are on the crystal's structure and ground state.", "The ground state's Fermi level lies about 1.4 eV above a gap of about 1.7 eV, with 1 electron between them for every 18 atoms.", "By the formula's charges, its Te has a partly filled s shell, so in the real crystal those ions may split into two valences and open a gap. In our tests BaBiO₃, SrBiO₃ and BiO₂ were metals with one Bi site, but had gaps in lower forms with two."]}, "run_times": {"this_property": ["r²SCAN single point with electric field gradients, 2 runs (18 atoms): 15 s (7×7×7 k-mesh) and 22 s (9×9×9 k-mesh) on 16 vCPUs (Intel Xeon).", "r²SCAN single point (18 atoms, 7×7×7 k-mesh): 6 s on 16 vCPUs (AMD EPYC).", "Together these used 11 vCPU-minutes."]}}